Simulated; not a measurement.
{"conductor": "Ta2N (anti-CdI2 type)", "space_group": "P-3m1 (164)", "shape": "a free-standing (01-11) film with both faces ending in Ta that, as cut, lies 0.18 Å above the next layer, of N", "atoms_in_the_bare_cut's_repeat": "Ta6N3", "nominal_thickness_nm_at_r²SCAN's_lattice": 0.7, "series": ["The (01-11) films of Ta2N (anti-CdI2 type) with both faces ending in Ta that, as cut, lies 0.18 Å above the next layer, of N", "Conductors' bare films of about 0.7 nm in thickness"], "about": "The ballistic conductance counts the channels that are open along the current, with the atoms at rest. It's the most that this perfect periodic structure could pass, with ideal contacts, and isn't a resistivity: a real line conducts far less once it's longer than a mean free path, and roughness can scatter its surface's states most.", "method": "Plane-wave PAW DFT in VASP, in r²SCAN, PBEsol, RPBE and PBEsol+SOC, at 450 eV, with the datasets N and Ta_pv, about 15 Å of vacuum and no dipole correction. The structure is r²SCAN's, and in PBEsol and RPBE it's scaled evenly to that method's own bulk volume, without being relaxed again. PBEsol+SOC adds spin–orbit coupling to PBEsol's converged potential, without further self-consistency. The self-consistent run, which gives the work function, has a Gaussian smearing of 0.06 eV, and k-points that span 60 Å or more. In its fixed potential we took the bands and their slopes at 483 k-points in r²SCAN, on a mesh that is 2 times as fine near the Fermi level. Our own script then continued each level linearly across its cell of that mesh, found the chemical potential at 300 K, and averaged the number of open channels over the electrons' energies. The bulk's values are calculated likewise, along the same direction. The nominal thickness is that of a layer that holds the conductor's atoms at the bulk's mean volume for an atom. The excess energy is at 0 K, over as much of the bulk crystal as its atoms make. 1 fΩ m² is 10⁻¹⁵ Ω m², and one quantum is 77.5 µS.", "structure_found_by": "It's a flat cut through the crystal. It keeps r²SCAN's bulk lattice along its plane, in the shortest repeat. PBEsol relaxed all its atoms, both as cut and from a shaken start with no symmetry. The shaken one ended no lower, to within 5 meV, so r²SCAN then relaxed the other. Longer repeats and other packings weren't searched, so it needn't be the lowest form, and a real film might reconstruct or break up. r²SCAN's relaxation has 0.1 eV of smearing, and k-points that span 40 Å or more. With those it also tried a start with parallel moments and one with mixed signs. No moment of 0.1 μB stayed that lowers the cell by 3 meV, so the final runs start with no spin.", "tests": "Our sums gave free electrons' exact conductance within 1% in one, two and three dimensions, but they can miscount at a node or a small gap, usually upwards, unless the mesh there is very fine. Several metals' bulk conductances are within about 1% of those that a second code, our DFT code, gave by another method, and CoSi's and CuAl2's within 3%. A finer mesh moved most tested bulks' by at most about 1%. In seven films, of Cu, Ru, Mo, NiAl, MoP, CoSi and NbAs, a cutoff of 600 eV, 5 Å more vacuum, denser k-points or a finer mesh for the bands moved r²SCAN's conductance by at most 1.1%, its excess energy by 0.4% and its work function by 0.03 eV (0.7%). ", "lab_check": "The conductance hasn't been checked against measurements. The work functions missed our check, on 24 clean faces of ten elements, in films of 1.5 nm or more, against Derry, Kern and Worth's recommended values (as arXiv:1902.07811 quotes them). On average r²SCAN's were 0.28 eV (5.9%) off, PBEsol's 0.20 eV (4.2%) and RPBE's 0.41 eV (8.7%), mostly too low, where our mark was 5%. Their changes between faces were 38 to 43% off, against a mark of 35%, though about 89% had the right sign.", "results": {"r²SCAN": {"ballistic_conductance_along": {"[2-1-10]": {"in_quanta_of_2e2_over_h_per_nm_of_width": 4.58, "per_area_of_the_cross_section_per_fOhm_m2": 0.506, "the_bulk's_per_fOhm_m2": 0.703, "over_the_bulk's": 0.72, "quanta_with_the_chemical_potential_shifted_by_eV": {"-0.2": 3.62, "-0.1": 4.25, "+0.1": 3.84, "+0.2": 3.75}, "conductivity_over_the_bulk's_if_all_states_had_one_lifetime": 0.513}, "[11-2-3]": {"in_quanta_of_2e2_over_h_per_nm_of_width": 4.57, "per_area_of_the_cross_section_per_fOhm_m2": 0.505, "the_bulk's_per_fOhm_m2": 0.868, "over_the_bulk's": 0.582, "quanta_with_the_chemical_potential_shifted_by_eV": {"-0.2": 4.24, "-0.1": 4.67, "+0.1": 4.28, "+0.2": 4.29}, "conductivity_over_the_bulk's_if_all_states_had_one_lifetime": 0.368}}, "density_of_states_at_the_chemical_potential_per_eV_and_atom_of_the_conductor": 0.454, "the_bulk's_density_of_states": 0.38, "work_function_eV": 3.77, "excess_energy_eV_per_atom": 0.45, "excess_energy_per_nominal_surface_J_m2": 1.89}, "PBEsol": {"lengths_scaled_by": 0.9957, "ballistic_conductance_along": {"[2-1-10]": {"in_quanta_of_2e2_over_h_per_nm_of_width": 4.36, "per_area_of_the_cross_section_per_fOhm_m2": 0.483, "the_bulk's_per_fOhm_m2": 0.692, "over_the_bulk's": 0.698, "quanta_with_the_chemical_potential_shifted_by_eV": {"-0.2": 3.98, "-0.1": 4.34, "+0.1": 3.65, "+0.2": 4.19}, "conductivity_over_the_bulk's_if_all_states_had_one_lifetime": 0.512}, "[11-2-3]": {"in_quanta_of_2e2_over_h_per_nm_of_width": 4.14, "per_area_of_the_cross_section_per_fOhm_m2": 0.459, "the_bulk's_per_fOhm_m2": 0.853, "over_the_bulk's": 0.538, "quanta_with_the_chemical_potential_shifted_by_eV": {"-0.2": 4.9, "-0.1": 4.33, "+0.1": 4.41, "+0.2": 4.86}, "conductivity_over_the_bulk's_if_all_states_had_one_lifetime": 0.34}}, "density_of_states_at_the_chemical_potential_per_eV_and_atom_of_the_conductor": 0.472, "the_bulk's_density_of_states": 0.377, "work_function_eV": 3.89, "excess_energy_eV_per_atom": 0.488, "excess_energy_per_nominal_surface_J_m2": 2.07}, "RPBE": {"lengths_scaled_by": 1.009, "ballistic_conductance_along": {"[2-1-10]": {"in_quanta_of_2e2_over_h_per_nm_of_width": 4.39, "per_area_of_the_cross_section_per_fOhm_m2": 0.48, "the_bulk's_per_fOhm_m2": 0.679, "over_the_bulk's": 0.707, "quanta_with_the_chemical_potential_shifted_by_eV": {"-0.2": 3.68, "-0.1": 4.19, "+0.1": 3.6, "+0.2": 4.05}, "conductivity_over_the_bulk's_if_all_states_had_one_lifetime": 0.493}, "[11-2-3]": {"in_quanta_of_2e2_over_h_per_nm_of_width": 4.29, "per_area_of_the_cross_section_per_fOhm_m2": 0.469, "the_bulk's_per_fOhm_m2": 0.838, "over_the_bulk's": 0.56, "quanta_with_the_chemical_potential_shifted_by_eV": {"-0.2": 4.41, "-0.1": 4.38, "+0.1": 4.21, "+0.2": 4.58}, "conductivity_over_the_bulk's_if_all_states_had_one_lifetime": 0.355}}, "density_of_states_at_the_chemical_potential_per_eV_and_atom_of_the_conductor": 0.51, "the_bulk's_density_of_states": 0.4, "work_function_eV": 3.64, "excess_energy_eV_per_atom": 0.385, "excess_energy_per_nominal_surface_J_m2": 1.59}, "PBEsol+SOC": {"lengths_scaled_by": 0.9957, "ballistic_conductance_along": {"[2-1-10]": {"in_quanta_of_2e2_over_h_per_nm_of_width": 3.94, "per_area_of_the_cross_section_per_fOhm_m2": 0.437, "the_bulk's_per_fOhm_m2": 0.655, "over_the_bulk's": 0.667, "quanta_with_the_chemical_potential_shifted_by_eV": {"-0.2": 3.82, "-0.1": 4.06, "+0.1": 3.69, "+0.2": 3.46}, "conductivity_over_the_bulk's_if_all_states_had_one_lifetime": 0.46}, "[11-2-3]": {"in_quanta_of_2e2_over_h_per_nm_of_width": 3.91, "per_area_of_the_cross_section_per_fOhm_m2": 0.434, "the_bulk's_per_fOhm_m2": 0.804, "over_the_bulk's": 0.54, "quanta_with_the_chemical_potential_shifted_by_eV": {"-0.2": 4.0, "-0.1": 3.75, "+0.1": 4.29, "+0.2": 4.27}, "conductivity_over_the_bulk's_if_all_states_had_one_lifetime": 0.321}}, "density_of_states_at_the_chemical_potential_per_eV_and_atom_of_the_conductor": 0.41, "the_bulk's_density_of_states": 0.367}}, "agreement_on_the_conductance_per_area": {"[2-1-10]": {"range_across_methods_as_percent_of_their_mean": 15, "it_is": "below the bulk's in every method"}, "[11-2-3]": {"range_across_methods_as_percent_of_their_mean": 15, "it_is": "below the bulk's in every method"}}, "inside_the_film": {"about": "In r²SCAN. The shares of the conductance along [2-1-10] weigh each state by its projections on the atoms' spheres, which favour d orbitals.", "layers": 9, "spacings_of_the_top_layers_in_the_bulk_and_here_A": [[0.177, -0.121], [0.177, 0.346], [1.985, 1.993]], "percent_of_the_conductance_by_layer_from_the_top": [["Ta", 17.6], ["N", 2.4], ["Ta", 11.7], ["Ta", 17.4], ["N", 2.0], ["Ta", 17.4], ["Ta", 11.7], ["N", 2.4], ["Ta", 17.6]]}, "structure_in_r²SCAN": {"repeat_A": [[3.0754, 0.0, 0.0], [1.5377, 5.5731, 0.0]], "currents'_directions": {"[2-1-10]": [1.0, 0.0, 0.0], "[11-2-3]": [0.266, 0.964, 0.0]}, "atoms_A": [["Ta", 3.075, -2.916, 7.654], ["N", 4.613, -1.426, 7.533], ["Ta", 3.075, 0.053, 7.879], ["Ta", 4.613, -1.527, 9.872], ["N", 3.075, 0.0, 10.0], ["Ta", 4.613, 1.526, 10.128], ["Ta", 3.075, -0.053, 12.121], ["N", 4.613, 1.426, 12.467], ["Ta", 1.538, -2.657, 12.346]]}, "run_times": ["r²SCAN relaxation of a bulk crystal, in VASP, 2 runs (3 atoms): 51 to 266 s each on 16 vCPUs (AMD EPYC).", "r²SCAN bands of a bulk crystal, in VASP (3 atoms): 279 s on 32 vCPUs (Intel Xeon).", "PBEsol relaxation of a bulk crystal, in VASP, 2 runs (3 atoms): 14 to 103 s each on 16 vCPUs (AMD EPYC).", "PBEsol bands of a bulk crystal, in VASP (3 atoms): 78 s on 32 vCPUs (AMD EPYC).", "RPBE relaxation of a bulk crystal, in VASP, 2 runs (3 atoms): 65 to 81 s each on 16 vCPUs (AMD EPYC).", "RPBE bands of a bulk crystal, in VASP (3 atoms): 139 s on 32 vCPUs (AMD EPYC).", "PBEsol bands with spin–orbit coupling of a bulk crystal, in VASP (3 atoms): 361 s on 32 vCPUs (Intel Xeon).", "PBEsol relaxation of a film, in VASP, 2 runs (9 atoms): 267 to 271 s each on 16 vCPUs (AMD EPYC).", "r²SCAN relaxation of a film, in VASP (9 atoms): 448 s on 16 vCPUs (AMD EPYC).", "r²SCAN single point of a film, in VASP, 2 runs (9 atoms): 468 to 526 s each on 16 vCPUs (AMD EPYC, Intel Xeon).", "r²SCAN bands of a film, in VASP (9 atoms): 2,219 s on 16 vCPUs (AMD EPYC).", "r²SCAN single point of a bulk crystal, in VASP (3 atoms): 471 s on 16 vCPUs (Intel Xeon).", "PBEsol bands of a film, in VASP (9 atoms): 415 s on 16 vCPUs (AMD EPYC).", "PBEsol single point of a bulk crystal, in VASP (3 atoms): 222 s on 16 vCPUs (AMD EPYC).", "RPBE bands of a film, in VASP (9 atoms): 930 s on 16 vCPUs (AMD EPYC).", "RPBE single point of a bulk crystal, in VASP (3 atoms): 357 s on 16 vCPUs (AMD EPYC).", "PBEsol bands with spin–orbit coupling of a film, in VASP (9 atoms): 4,060 s on 16 vCPUs (AMD EPYC)."]}